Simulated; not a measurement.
{"formula": "K2AmTe3O12", "space_group": "R-3m", "property": "effective masses", "method": {"name": "r²SCAN without spin–orbit coupling or phonons, as the bare bands' conductivity masses, averaged over each edge's carriers at 300 K", "program": "The DFT code and BoltzTraP2 26.3.1"}, "notes": ["A carrier's mass is the harmonic mean over directions.", "The distance to the next band is the least at one k-point, among the states within 0.1 eV of the edge.", "The masses are averaged over magnetic domains.", "The moments are held in their order, which a real crystal may have lost at 300 K. Another order, even of nearly the same energy, can halve or double a heavy mass.", "In reality an actinide's 5f bands are much changed by spin–orbit coupling and by correlation, which are left out, so the figures for any edge that is made of them are only a rough guide.", "The remaining notes are on the crystal's structure and ground state.", "Nearly all the compounds of Am from which the hull is built are copies of like elements' compounds, so a missing competing phase is likelier than usual.", "A partly filled 5f shell has several states in r²SCAN, and a calculation can end in one that is up to 0.1 eV per atom above the lowest, with another gap and another ranking of the magnetic orders. In our tests against measurement, r²SCAN bound trivalent americium too weakly, by about 0.8 eV for each Am atom, and tetravalent by 0.4. So it can make americium divalent where it really isn't.", "r²SCAN puts the filled 5f levels of americium too high and the empty ones too low, so the real gap may be much wider than r²SCAN's, as it was by 1.5 to 2 eV in our tests of three dioxides.", "With spin–orbit coupling a gap in r²SCAN is usually too narrow, so it needn't be nearer the real one than the gap without.", "r²SCAN can choose the wrong magnetic order, or give one to a crystal that really has none."], "caution": "Some of these results are doubtful; see the notes after them.", "values": {"electron_mass_mₑ": 5.7, "electron_masses_by_direction_mₑ": {"in the ab plane": 6.9, "along c": 4.2}, "electron_density_of_states_mass_mₑ": 5.9, "effective_density_of_conduction_states_at_300_K_per_cm3": 3.6e+20, "distance_to_the_next_conduction_band_of_its_spin_eV": 0.01, "hole_mass_mₑ": 11, "hole_masses_by_direction_mₑ": {"in the ab plane": 14, "along c": 7.7}, "hole_density_of_states_mass_mₑ": 7.4, "effective_density_of_valence_states_at_300_K_per_cm3": 5e+20, "distance_to_the_next_valence_band_of_its_spin_eV": 0.0}, "structure": {"cell": {"a": 7.244, "c": 19.11}, "sites": [["K", "6c", 0, 0, 0.395], ["Am", "3a", 0, 0, 0], ["Te", "9d", 0.5, 0, 0.5], ["O", "18h", 0.1327, 0.8673, 0.1848], ["O", "18h", 0.1375, 0.8625, 0.9297]], "relaxed_in": "r²SCAN", "starting_structure": "a guess, made by putting other elements into another crystal's structure, with its cell estimated from like compounds, by learned potentials and a fit to DFT's volumes"}, "ground_state": {"method": "r²SCAN", "program": "dft", "energy_above_hull_meV_per_atom": 0, "magnetic_order": "antiferromagnetic"}, "notes_on_the_results": {"notes": ["Spin–orbit coupling, which is left out, takes much of r²SCAN's gap, so the real masses may be far from these, and even several times lighter.", "The gap of these bands, 1.24 eV, is well under HSE06's, 3.23, so their edges may be other states than the real ones, or have other shapes.", "The magnetic cell is twice as large as the crystal's primitive cell. That folds the bands, so the next band can be the same one, brought from another wavevector.", "The remaining notes are on the crystal's structure and ground state.", "The ground state's moments on americium are the spins alone, without the orbital moments that spin–orbit coupling brings. The real moments on americium, and their order, may be quite different, or they may vanish.", "The ground state's band edges weren't searched for again with spin–orbit coupling, so its gap with that may be too wide."], "on_the_method": {"known_error": "We have no test on magnets or on bands as narrow as its electrons' and holes', whose masses depend strongly on the functional, and whose real carriers often hop as small polarons."}}, "run_times": {"this_property": ["r²SCAN single point with band energies, 5 runs (36 atoms, 100 k-points, spin-polarised): from 2.9 min (bands at 32 k-points) to 12 min (bands at 320 k-points) on 16 vCPUs (Intel Xeon), summing to 34 min.", "BoltzTraP2, band interpolation and Boltzmann transport (36 atoms, 10 bands, 280 irreducible k-points): 3 s on 4 vCPUs (Intel Xeon).", "Together these used 9.2 vCPU-hours."]}}